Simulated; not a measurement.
{"material": "amorphous Si₉₅Sr₅ oxynitride with 48% N", "nominal_atomic_percent": {"N": 29.34, "O": 31.79, "Si": 36.93, "Sr": 1.94}, "how_its_cells_were_made": "The learned potential PET-MAD-S 1.6 cooled 6 melts of about 102 atoms (starting temperature 3700 to 4200 K) at 81 to 92 K/ps, with its pressure corrected to DFT's, to 45% of their starting temperature, and then to 300 K in a few ps. VASP, in r²SCAN+rVV10 without spin, then relaxed each glass's atoms and volume at 0 K. Springs kept the hot anions from pairing. So fast a quench leaves more disorder than a real glass has, and the composition may really crystallise or unmix.", "cell": "Number 2 of 6. One cell's values scatter about the glass's.", "atoms_in_the_cell": {"N": 30, "O": 33, "Si": 38, "Sr": 2}, "structure": {"method": "A learned potential's quench, last relaxed in r²SCAN+rVV10 by our DFT code.", "cubic_cell_side_angstrom": 10.817, "positions_angstrom": {"N": [[10.65, 2.07, 1.93], [4.68, 8.78, 0.98], [3.19, 7.41, 5.13], [7.02, 4.29, 9.56], [6.87, 2.06, 0.43], [8.1, 1.99, 3.3], [8.41, 1.76, 6.34], [6.35, 10.22, 10.39], [8.41, 0.84, 9.08], [6.1, 1.17, 8.38], [0.36, 3.44, 6.33], [5.4, 8.92, 3.82], [7.34, 9.89, 7.15], [2.09, 2.28, 10.8], [1.62, 5.14, 4.43], [0.79, 4.7, 1.22], [2.58, 8.98, 2.67], [8.75, 3.86, 7.91], [9.4, 5.71, 10.44], [2.37, 2.8, 2.78], [6.15, 0.11, 2.26], [10.7, 0.34, 10.55], [9.74, 8.5, 6.55], [1.39, 7.2, 6.67], [4.95, 6.73, 2.77], [2.22, 9.85, 10.78], [0.79, 9.1, 4.75], [3.5, 0.62, 8.86], [2.98, 2.74, 5.18], [4.43, 4.4, 3.73]], "O": [[2.39, 4.94, 9.89], [8.93, 4.12, 1.74], [1.63, 0.49, 3.87], [1.04, 10.1, 8.42], [0.08, 10.08, 2.24], [9.06, 8.45, 3.89], [7.29, 7.83, 2.02], [10.24, 6.43, 8.21], [9.99, 3.79, 4.03], [5.49, 3.34, 7.52], [9.41, 10.74, 4.74], [2.29, 7.21, 0.54], [9.61, 2.97, 10.27], [7.54, 7.16, 6.86], [4.25, 0.77, 4.03], [4.12, 0.68, 0.75], [2.85, 9.69, 6.68], [4.62, 3.08, 9.99], [9.64, 6.55, 2.21], [10.76, 8.29, 10.13], [8.45, 8.1, 9.0], [5.52, 6.69, 5.48], [5.87, 4.47, 1.29], [6.98, 4.75, 6.29], [6.65, 0.47, 4.83], [10.59, 1.84, 8.18], [10.1, 5.87, 5.64], [8.66, 0.3, 1.36], [2.68, 4.76, 6.73], [1.87, 1.36, 6.85], [3.44, 4.99, 1.3], [7.75, 6.24, 4.18], [3.08, 3.0, 8.22]], "Si": [[2.09, 3.05, 6.62], [2.88, 0.64, 10.53], [9.44, 2.97, 2.76], [2.84, 3.99, 3.95], [10.27, 0.47, 1.39], [9.94, 9.21, 5.01], [5.32, 10.37, 0.83], [7.04, 6.25, 5.64], [4.66, 7.44, 4.33], [7.01, 4.03, 7.8], [2.34, 6.04, 5.79], [8.43, 7.24, 3.05], [2.15, 5.61, 0.59], [2.79, 1.56, 3.94], [9.69, 7.18, 9.53], [5.54, 10.6, 3.79], [4.68, 2.12, 8.45], [6.14, 3.54, 0.01], [5.69, 8.12, 2.23], [8.22, 1.0, 4.78], [2.91, 8.67, 1.12], [0.7, 9.74, 9.98], [8.82, 4.25, 9.61], [8.25, 8.54, 7.41], [7.4, 1.18, 1.87], [6.95, 0.85, 9.92], [1.34, 9.81, 3.28], [4.73, 5.14, 2.29], [9.95, 5.3, 1.21], [0.12, 4.58, 5.06], [2.27, 0.08, 7.69], [10.56, 7.0, 6.75], [2.04, 8.51, 5.78], [9.87, 1.48, 9.57], [2.89, 3.43, 9.81], [1.28, 2.95, 1.47], [9.78, 2.74, 7.08], [7.62, 0.66, 7.56]], "Sr": [[5.66, 2.92, 5.06], [5.22, 9.34, 8.42]]}}, "density": {"method": "The volume that VASP's r²SCAN+rVV10 gave after the learned potential's quench.", "known_error": "It was 4% from the measured density (root mean square) in 45 oxide glasses and dense films.", "g_per_cm3": 2.87}, "thermal_conductivity": {"method": "Calculated by the harmonic theory of Allen and Feldman, in r²SCAN+rVV10 without spin, by our plane-wave PAW DFT code. That relaxed the cell's atoms again at its volume, to 0.003 eV/Å, and found its force constants by perturbation theory, at 500 eV and Γ. They were interpolated to 4×4×4 wavevectors, with the long-ranged forces of the Born charges. A mode's diffusivity sums its couplings to the others by the heat flux, and we gave that sum's delta function a Gaussian's standard deviation of 1.6 meV, which is four spacings of the lower half of the modes. The modes have Bose–Einstein statistics, and the structure is frozen at every temperature. Anharmonicity, the long free paths of sound waves, any electrons' heat and a film's interfaces are left out.", "known_error": "It usually reads low, and it failed its check on films. For about 55 bulk oxide glasses at room temperature, it gave a median 0.8 of the measured value, and 0.65 to 1.1 for eight in ten. About a quarter of those were measured as diffusivities, which we multiplied by our own heat capacities. For 19 oxide and nitride films the median was 0.8 too, but that range was 0.5 to 1.6, and it predicted the changes between one laboratory's films no better than assuming none. In–Zn and In–Ga–Zn oxides read 0.45 to 0.75, and no oxide of Hf or Zr could be checked. Other temperatures are nearly unchecked, and the cold values can be much lower still, as Si₃N₄'s was at 100 K.", "at_300_k_w_per_m_k": 1.1, "along_x_y_and_z_at_300_k_w_per_m_k": [1.07, 1.18, 1.04], "by_temperature_w_per_m_k": {"100 K": 0.419, "150 K": 0.662, "200 K": 0.849, "250 K": 0.99, "300 K": 1.1, "400 K": 1.24, "500 K": 1.33, "600 K": 1.39}}, "dielectric_response": {"method": "Perturbation theory in r²SCAN+rVV10 by our DFT code, on a shifted 2×2×2 mesh, with the ions' part from the harmonic modes at Γ. One soft mode can dominate that part in a cell.", "known_error": "These weren't themselves checked against measurements. In 356 oxide cells both constants were a median 2% above those of a method in VASP, whose static constant erred by about 25% against measured oxides. That one was 1.6 to 1.8 times too high for five of nine films with much La or Zr, and only 0.4 to 0.6 of the four highest measured constants, those of Nb₂O₅, SrTa₂O₆, LaLuO₃ and a bismuth borate.", "electronic_dielectric_constant": 3.11, "static_dielectric_constant": 6.42, "mean_born_charges_e": {"N": -2.2, "O": -1.88, "Si": 3.24, "Sr": 2.41}}, "run_times": ["r²SCAN+rVV10 relaxation, perturbation theory with a field and Allen–Feldman sums in our DFT code (103 atoms): 377 s on 16 vCPUs (AMD EPYC)."]}